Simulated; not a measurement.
{"formula": "SrPtZnAl", "space_group": "R3m", "property": "Bader charges", "method": {"name": "r²SCAN, with Bader's analysis of the density", "program": "our DFT code", "known_error": "In our tests on over 100 crystals, our DFT code's and VASP's mean charges of an element differed by 0.01 e in the median, and by about 0.3 e at most, in perchlorates, where our DFT code's match a calculation with all the electrons."}, "notes": ["A Bader charge is not an oxidation state: in a salt it's usually smaller, and in an alloy it also counts how the atoms share the space.", "Our own script averages the atoms' charges, and gives any maximum of the density on a bond between two like atoms of a non-metal or metalloid to those atoms.", "Electrons between the atoms, as in an electride, count as an atom's unless the density has a maximum there.", "The values leave out spin–orbit coupling."], "values": {"mean_charges_e": {"Sr": 1.39, "Pt": -2.72, "Zn": -0.31, "Al": 1.63}, "mean_basin_volumes_Å3": {"Sr": 21.4, "Pt": 36.7, "Zn": 22.0, "Al": 11.1}}, "structure": {"cell": {"a": 4.373, "c": 16.51}, "sites": [["Sr", "3a", 0, 0, 0], ["Pt", "3a", 0, 0, 0.1901], ["Zn", "3a", 0, 0, 0.8093], ["Al", "3a", 0, 0, 0.5186]], "relaxed_in": "r²SCAN", "starting_structure": "a calculated one from the Alexandria database"}, "ground_state": {"method": "r²SCAN", "program": "our DFT code", "energy_above_hull_meV_per_atom": 7, "magnetic_order": "none"}, "run_times": {"this_property": ["Our DFT code, r²SCAN single point with Bader charges (4 atoms, 2,560 k-points): 33 s on 4 vCPUs (AMD EPYC)."]}}